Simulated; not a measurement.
{"step": "C2H6* → 2 CH3*", "face": "TiN(100)", "about": "Part of a network of reactions for the thermal atomic layer deposition of TiN on itself. The slab was cut from the crystal at rev-vdW-DF2's lattice (a = 4.230 Å), and is 6.4 Å thick, with its lowest 50% of atoms held and N and Ti outermost. In rev-vdW-DF2 it had the lowest surface energy of 6 endings with the film's own formula, of 6 low-index faces that aren't polar, each in its smallest cell. In rev-vdW-DF2's tests of this slab with Cl, CO and an adatom, a finer k-mesh than the energies' moved an energy of adsorption by up to 0.03 eV (1.4%), a wider cell (where the site was the same) by 0.010 eV (0.5%), and more held layers by 0.12 eV (6.2%), where the percentages are of those energies' mean size. Its low work function can bring the program's warning of density in the vacuum, but 7.5 Å more vacuum moved the energies of NH₃, NH₂ and Br by under 0.001 eV (0.1% of their binding). Vibrations are taken on a rigid slab, so by the reduced mass the stretch of a bond to one of its N, other than H's, can be a quarter or more too low.", "method": "Plane-wave PAW DFT in our DFT code. rev-vdW-DF2 made the structures and vibrations, from starts that learned potentials proposed, and r²SCAN+rVV10, optB88-vdW and RPBE are single points on those structures. optB88-vdW is close kin to rev-vdW-DF2, so their agreement shows little, and RPBE has no dispersion, so it binds large fragments too weakly. A star marks what is adsorbed. Each fragment is alone in its cell on a clean face, where a film that grows is crowded and rough. Energies are electronic, with no zero-point energy unless they say so. The slab is Ti48N48, with its lowest 48 atoms held, in a cell of 1.07 nm² by 25 Å, with a dipole correction. Its k-mesh is 2×2 shifted for structures and 3×3 for energies, which are extrapolated from a Gaussian smearing of 0.2 eV. Each energy had a search for lower electronic states. rev-vdW-DF2's also tested for a magnet, and the other methods have spin only where it found one. Wavenumbers are with the slab held still, so by the reduced mass the stretch of a bond to one of its atoms is too low, by up to about half where that atom is much the lighter. Reactants and products are each at their lowest found, and apart, from runs that aren't among those timed here. Free molecules and solids were relaxed in rev-vdW-DF2 too, in cells and meshes of their own, and each method has one cutoff for them and the slab. Atoms count as bonded within 1.22 times the sum of their covalent radii plus 0.1 Å, and hollows of different stacking aren't told apart.", "search": "The learned potential PET-MAD began 18 scans and 40 guesses with the bonds half made, and refined the lowest, which it also tried at 24 other places. Another learned potential climbed from 32 copies of the lowest tops. DFT tried 2 of the lowest paths, and a lower one may exist. Moves between sites and conformers are taken to be faster than the step. One calculator jumped between all these structures, which is the likely cause of any warning on its trajectory's energy.", "known_errors": ["Against 15 barriers of small molecules on Ru, Rh, Ir and NiAl, derived from measurements (three are those of functionals that match molecular beams, one of them RPBE), the mean absolute error was 0.41 eV (46% of the mean size) in rev-vdW-DF2, 0.50 (55%) in r²SCAN+rVV10, 0.35 (39%) in optB88-vdW and 0.16 (18%) in RPBE. On average rev-vdW-DF2 put the 7 from the gas 0.56 eV (77%) too low, the 5 splittings on the surface 0.29 eV (31%) too low and the 3 recombinations 0.28 eV (22%) too high. In rev-vdW-DF2, 29 differences between them of over 0.2 eV (0.87 on average) were 58% off, and 86% had the right sign. So rev-vdW-DF2 missed our pass mark (0.2 eV and 25%, with differences under 50% off and 85% right in sign). RPBE met it. Trends between faces are barely tested. No measured case had a halogen, a precursor or a large ligand, or was on Mo or a silicide.", "A random 162 steps were searched again on PET-MAD alone, about three times as hard and from another seed. In rev-vdW-DF2 its top was over 0.1 eV lower (about 14% of a typical barrier) in 24, and that much higher in 11. Only 10 of the lower ones were converged saddles that lead to the products, and those were at most 0.5 eV lower.", "As a test of the program alone, VASP made r²SCAN+rVV10 single points on the same structures for 1099 steps of smaller fragments without spin. Its barriers differed from our DFT code's by a mean 0.004 eV (0.6% of their mean size), and by at most 0.03."], "outcome": "The top is a saddle that was converged on DFT's forces, with a negative curvature along its mode. DFT relaxations from its two sides gave the structures before and after it. Those could stop at 0.05 eV/Å, so either may be a shelf and no true minimum.", "top_above_the_reactants_eV": {"rev-vdW-DF2": 2.87, "r²SCAN+rVV10": 2.92, "optB88-vdW": 2.84, "RPBE": 3.19, "range": "0.35 eV, 12% of their mean size (0.08 eV without RPBE)"}, "top_above_the_free_molecule_eV": {"rev-vdW-DF2": 2.62, "r²SCAN+rVV10": 2.6, "optB88-vdW": 2.51, "RPBE": 3.37, "range": "0.86 eV, 31% of their mean size (0.11 eV without RPBE)", "signs": "agree"}, "reaction_energy_eV": {"rev-vdW-DF2": 0.81, "r²SCAN+rVV10": 0.5, "optB88-vdW": 0.69, "RPBE": 0.83, "range": "0.33 eV, 47% of their mean size (0.31 eV without RPBE)", "signs": "agree"}, "rates": {"about": "By transition-state theory, at kT/h over the highest in free energy of the top and the two sides, with no tunnelling, diffusion or count of equivalent paths. Where two fragments meet, a constant is per site, and is to be multiplied by both coverages. The adsorbate's atoms vibrate harmonically on a rigid slab, with imaginary modes and those under 50 cm⁻¹ raised to that, which understates the entropy of what is loosely bound.", "°C": [200, 300, 400], "forward": {"rev-vdW-DF2_zero_point_change_to_the_top_eV": -0.14, "rev-vdW-DF2_prefactor_over_the_top_at_300_°C_per_s": "4.2e+11", "log10_rate_constant_per_s": {"rev-vdW-DF2": [-17.5, -12.4, -8.8], "r²SCAN+rVV10": [-18.0, -12.8, -9.1], "optB88-vdW": [-17.2, -12.1, -8.5], "RPBE": [-20.9, -15.2, -11.1], "range": [3.7, 3.1, 2.6], "range_without_RPBE": [0.8, 0.7, 0.6]}}, "backward": {"rev-vdW-DF2_zero_point_change_to_the_top_eV": 0.05, "rev-vdW-DF2_prefactor_over_the_top_at_300_°C_per_s": "3.9e+11", "log10_rate_constant_per_s": {"rev-vdW-DF2": [-10.8, -6.9, -4.2], "r²SCAN+rVV10": [-14.6, -10.1, -6.9], "optB88-vdW": [-11.8, -7.7, -4.9], "RPBE": [-14.1, -9.6, -6.5], "range": [3.8, 3.2, 2.7], "range_without_RPBE": [3.8, 3.2, 2.7]}}, "from_the_gas": {"about": "Of an ideal gas that is trapped at every collision, and then either leaves or takes this step, on 15 sites a nm².", "collisions_per_site_and_s_at_10_Pa": [15000.0, 13000.0, 12000.0], "log10_chance_per_collision": {"rev-vdW-DF2": [-29.5, -24.7, -21.2], "r²SCAN+rVV10": [-29.3, -24.5, -21.1], "optB88-vdW": [-28.4, -23.7, -20.4], "RPBE": [-37.5, -31.3, -26.8], "range": [9.1, 7.6, 6.4], "range_without_RPBE": [1.1, 1.0, 0.8]}}}, "in_rev-vdW-DF2": {"apart": {"C2H6*": "no bond to the slab", "CH3*": "C to 1 Ti"}, "along_the_path": {"before": {"eV_against_the_top_on_the_structures_mesh": -2.89, "parting_C1–C5_Å": 1.52, "bonded": "no bond to the slab"}, "top": {"eV_against_the_top_on_the_structures_mesh": 0.0, "parting_C1–C5_Å": 2.15, "bonded": "C to 1 Ti (×2)"}, "after": {"eV_against_the_top_on_the_structures_mesh": -1.18, "parting_C1–C5_Å": 2.81, "bonded": "C to 1 Ti (×2)"}}, "at_the_top": {"bonds_to_the_slab_Å": {"C1–Ti(s)": [2.5], "C5–Ti(s)": [2.5]}, "own_bonds_Å": {"C1–H2": 1.09, "C1–H3": 1.09, "C1–H4": 1.11, "C5–H6": 1.09, "C5–H7": 1.09, "C5–H8": 1.11}, "bader_charge_e": -0.47, "bader_charges_e": {"C1": -0.17, "H2": 0.01, "H3": -0.0, "H4": -0.07, "C5": -0.17, "H6": 0.01, "H7": -0.0, "H8": -0.07}, "work_function_eV": {"clean": 3.17, "with_it": 3.39}, "d_band_centre_of_the_bonded_atoms_when_clean_eV": 0.79, "largest_move_of_a_slab_atom_Å": 0.3, "wavenumbers_cm-1": "541i 83 120 126 171 266 287 297 586 623 752 797 1099 1110 1344 1348 1415 1435 2815 2824 3000 3018 3081 3085", "structure_Å": "C1 0.00 0.00 2.41; H2 0.55 -0.24 3.33; H3 -0.94 0.51 2.63; H4 -0.17 -0.97 1.91; C5 1.37 1.65 2.41; H6 0.83 1.89 3.33; H7 2.32 1.14 2.63; H8 1.54 2.62 1.91; Ti(s) 0.68 0.82 0.15"}}, "notes": ["In RPBE the reactant lies above the free molecule at this structure, so that method's rates here mean little.", "No barrier was sought between the gas and its adsorbed state."], "run_times": ["a search for a fragment's poses with the learned potential PET-MAD (104 atoms): 147 s on 16 vCPUs (AMD EPYC).", "a search for a step's saddles with the learned potential PET-MAD (104 atoms): 1,472 s on 16 vCPUs (AMD EPYC).", "rev-vdW-DF2 search for a saddle and its ends in our DFT code, with the learned potential PET-MAD choosing the steps, 2 runs (104 atoms): 129 to 841 s each on 16 vCPUs (Intel Xeon).", "rev-vdW-DF2 relaxation of a slab in our DFT code (96 atoms): 72 s on 16 vCPUs (Intel Xeon).", "rev-vdW-DF2 single point on a slab in our DFT code, with a search for lower electronic states, 3 runs (96 to 104 atoms): 53 to 417 s each on 16 vCPUs (AMD EPYC, Intel Xeon).", "r²SCAN+rVV10 single point on a slab in our DFT code, with a search for lower electronic states, 2 runs (96 to 104 atoms): 141 to 485 s each on 16 vCPUs (AMD EPYC, Intel Xeon).", "optB88-vdW single point on a slab in our DFT code, with a search for lower electronic states, 2 runs (96 to 104 atoms): 53 to 65 s each on 16 vCPUs (AMD EPYC).", "RPBE single point on a slab in our DFT code, with a search for lower electronic states, 2 runs (96 to 104 atoms): 42 to 125 s each on 16 vCPUs (AMD EPYC, Intel Xeon).", "searches for saddles and their ends with a learned potential, and not DFT (104 atoms): 17 s on one shared H100.", "rev-vdW-DF2 force constants of an adsorbate by finite differences in our DFT code, 2 runs (104 atoms): 905 to 1,163 s each on 16 vCPUs (Intel Xeon)."]}